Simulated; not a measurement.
{"formula": "HfTiNb6", "space_group": "Cmmm", "property": "orbital make-up of the electronic states", "method": {"name": "r²SCAN, with Löwdin's projections of the states", "program": "our DFT code", "known_error": "In our tests on 61 crystals, our DFT code and VASP agreed within 0.05 eV on a centre and 1 point on a share nine times in ten, but another choice of orbitals often changes a share by 10 to 60% of itself, and typically moves a centre by 0.1 eV, or by 0.3 for an early metal's d and 0.7 for a metal's p."}, "notes": ["Our DFT code projects the states on free atoms' orbitals, made orthogonal by Löwdin's method, and our own script averages over energy, so counts and shares are approximate.", "A shell's centre is the mean energy of the middle 80% of its filled states, over all its element's atoms, and its marks are the means around their 10% and 90% points. Its count includes its share of the bonds, so a formally empty shell has one too.", "Energies are from the Fermi level, and states are counted down to −17 eV. A shell may have gaps between its marks, so its centre is a mean and needn't be a level. Weight in a distant band can pull a mark far out, and the centre too.", "Densities of states are of both spins, and are converged to about 5%, except beside narrow peaks and in dips. Those at the Fermi level are averaged over about 0.1 eV, so beside a steep edge they take in its tail.", "The rest of the states lies in shells that aren't named, such as most elements' outer s, or in no orbital, as between the atoms. Most metals' empty p shells aren't projected on, so their neighbours' counts and shares take in part of that weight.", "These states are calculated without spin–orbit coupling, which would split Hf 5d."], "caution": "The crystal's structure or ground state is in some doubt; see the notes after the results.", "values": {"filled_shells": {"Hf 5d": {"electrons_per_atom": 3.0, "centre_eV": -1.63, "lower_mark_eV": -3.2, "upper_mark_eV": -0.2}, "Ti 3d": {"electrons_per_atom": 2.8, "centre_eV": -1.22, "lower_mark_eV": -2.9, "upper_mark_eV": -0.2}, "Nb 4d": {"electrons_per_atom": 4.3, "centre_eV": -1.6, "lower_mark_eV": -3.2, "upper_mark_eV": -0.3}}, "states_at_the_fermi_level_per_eV_per_atom": 1.5, "mean_states_per_eV_per_atom_in_ranges_from_the_fermi_level": {"−1.5 to 0 eV": 1.54, "−0.3 to 0 eV": 1.65, "0 to 0.3 eV": 1.42, "0 to 1.5 eV": 0.8}, "shares_at_the_fermi_level_percent": {"Nb 4d": 60, "Ti 3d": 14, "Hf 5d": 11, "the rest": 14}, "states_at_the_fermi_level_per_eV_per_atom_of_its_element": {"Hf 5d": 1.28, "Ti 3d": 1.74, "Nb 4d": 1.21}}, "structure": {"cell": {"a": 6.631, "b": 9.457, "c": 4.669}, "sites": [["Hf", "2a", 0, 0, 0], ["Ti", "2b", 0.5, 0, 0], ["Nb", "4e", 0.25, 0.25, 0], ["Nb", "4h", 0.2619, 0, 0.5], ["Nb", "4j", 0, 0.2495, 0.5]], "relaxed_in": "r²SCAN", "starting_structure": "a calculated one from the Alexandria database"}, "ground_state": {"method": "r²SCAN", "program": "our DFT code", "energy_above_hull_meV_per_atom": 71, "magnetic_order": "ferromagnetic", "kind_of_order_is_decided_in_this_method": false}, "notes_on_the_results": {"notes": ["Within 1.5 eV of the Fermi level the density of states, per eV and atom and averaged over about 0.1 eV, is highest (1.77) at −1.20 eV. It stays above half of that from −1.63 to +0.58 eV, which reaches beyond those 1.5 eV. Within 1.5 eV of the Fermi level it is lowest (0.36) at +1.10 eV.", "The remaining notes are on the crystal's structure and ground state.", "The magnetic order is undecided, since the lowest states are too close to rank with confidence. DFT often gives a metal weak moments that the real one lacks, so this one's may not be real."]}, "run_times": {"this_property": ["Our DFT code, r²SCAN single point with density of states, 2 runs (8 atoms, 2,016-point k-mesh for the density of states, spin-polarised): 61 s (392 k-points) and 1.7 min (1,200 k-points) on 16 vCPUs (AMD EPYC)."]}}